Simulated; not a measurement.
{"material": "amorphous SiO₂/largely crystalline HfO₂ with an oxide layer of 75% Zr and 25% Sr", "family": "dipole layers between amorphous silica and largely crystalline hafnia", "design": {"dopant": "Sr", "codopant": "Zr", "share": 75}, "added_cations_1e14_per_cm2": {"Sr": 1.81, "Zr": 5.44}, "method": "Learned potentials made this structure. NEP89 quenched the two films, and PET-MAD relaxed them, and then, with every mass set to 25 u, melted the middle of the stack at 5000 K, held it at 3200 K for 4.5 ps, cooled it to 1400 K in 9 ps and then to 100 K, and relaxed it. r²SCAN at 500 eV (PAW, Γ point, dipole correction) then relaxed it for up to 12 steps, towards 0.12 eV/Å. Atoms tagged 0 stayed where the potentials put them, and those tagged 2 moved as one body. The undoped stacks' and crystalline oxides' values were calculated beforehand in the DFT code, with the same PAW files. A threshold shift is the vacuum step of a blank, which is the same stack with a layer of HfO₂, less this stack's.", "check_against_measurements": "This method missed its check: for six elements, differences between mean shifts were 0.32 V off, where 0.25 was allowed and predicting no change gives 0.44. That supports a large change's direction, and not its size. The other quantities are unchecked. Measured with Sr alone, in other stacks: the most negative of five caps of unknown dose (Kirsch et al., Applied Physics Letters, 2008), whose shifts were 0.25 to 0.6 V in size (Sivasubramani et al., VLSI Symposium 2007). No measured shift was compared for Zr.", "limits": "There is no silicon channel, gate metal or fixed charge, and the layer was put at the interface by hand. The potentials have no explicit long-range electrostatics. PET-MAD's energies favour large dipoles more than r²SCAN's do, so it probably exaggerates differences between layers. The slab's free faces can set its gap. The melt's height is fixed by an assumed volume for each oxide, which the added thickness mostly repeats.", "note": "This is one small glass. Its step scatters from glass to glass by 0.6 to 1.2 V, depending on the layer, so only the mean of many is a prediction. A state's shares are as the DFT code divides it among the atoms, and another division would give other shares.", "zero_of_the_shifts": "The blank only adds HfO₂ to HfO₂, which should shift nothing, yet its vacuum step lies 0.26 ± 0.05 V from that of the stack with no layer, for an unknown cause. So the zero of these shifts is unsure by about that much, and those from the blank were mostly more negative than the measured ones.", "threshold_shift_of_all_cells_V": {"mean": -0.429, "standard_error": 0.064, "cells": 127, "mean_from_the_stack_with_no_layer": -0.161}, "r2SCAN": {"vacuum_step_hafnia_less_silica_eV": -0.958, "slab_gap_eV": 4.501, "highest_filled_state_shares": {"Si": 0.0, "O": 0.95, "Hf": 0.05, "Zr": 0.0, "Sr": 0.0}, "lowest_empty_state_shares": {"Si": 0.01, "O": 0.36, "Hf": 0.25, "Zr": 0.38, "Sr": 0.0}, "threshold_shift_V": -0.568, "largest_force_left_eV_per_angstrom": 0.061, "dopants": {"Sr": {"effective_coordination_number": 5.12, "oxygen_bond_angstrom": 2.547, "share_of_its_oxygens_on_Si": 0.42, "share_of_its_oxygens_on_Hf": 0.33}, "Zr": {"effective_coordination_number": 5.07, "oxygen_bond_angstrom": 2.064, "share_of_its_oxygens_on_Si": 0.32, "share_of_its_oxygens_on_Hf": 0.52}}, "Si_O_Si_bridges": 43, "oxygens_on_one_Si": 10, "O_O_bonds": 0}, "structure_from_the_learned_potentials": {"cell_angstrom": [10.5, 10.5, 29.0], "elements": "Si Si O O Si O Si O Si Si O O O O O O Si O O Si O O Si O O O O O Si O O O O Si O O Si Si O O Si O Si Si O O Si Si O O O O O O Si O O O O O O O Si O O Si O Si Si O O Si O O O Hf Hf O Hf Hf O Hf Hf O O O O O O Hf O O O O O O O O O Hf Hf O O O Hf Hf O O O Hf O O O O Hf O Hf O O Hf Hf O Hf Hf Hf Hf O O O O O Hf O Hf O O O O O Hf O O O Hf O O Zr O O O O Zr O Zr O O O O Sr Zr Sr Zr O O Zr O", "tags": "1010111100011110001000011011000000011001111000111010100111000110000100011122122211121221221112212221211211121222212111221211212111222211212111221111111111111111111111", "positions_angstrom": [[2.762, 9.533, 15.962], [3.743, 7.962, 6.052], [9.484, 8.705, 10.585], [6.683, 7.696, 7.946], [9.168, 7.819, 11.966], [1.235, 7.761, 9.435], [5.673, 9.896, 12.129], [2.695, 5.605, 9.087], [7.82, 4.75, 7.104], [2.595, 2.684, 7.381], [5.491, 1.182, 6.218], [2.49, 2.17, 11.84], [5.621, 5.571, 12.468], [4.342, 0.322, 12.514], [5.874, 10.019, 10.495], [7.615, 5.301, 8.623], [2.109, 6.927, 8.361], [10.08, 1.79, 8.217], [5.984, 6.878, 10.271], [6.416, 6.373, 8.831], [4.412, 10.348, 8.18], [3.906, 3.559, 7.7], [4.159, 0.345, 6.644], [6.832, 0.001, 13.033], [5.505, 8.292, 12.431], [9.396, 4.462, 6.941], [4.815, 3.055, 12.502], [4.321, 1.544, 10.264], [6.806, 7.455, 6.335], [1.114, 6.364, 7.229], [6.284, 1.548, 8.714], [2.072, 2.208, 8.817], [2.573, 7.153, 5.199], [4.028, 4.717, 8.821], [5.128, 5.672, 8.168], [2.327, 0.06, 14.724], [10.44, 8.743, 9.265], [6.64, 1.864, 7.149], [7.368, 5.939, 6.079], [3.048, 5.224, 12.338], [0.923, 2.435, 12.058], [1.244, 7.426, 14.149], [1.738, 1.611, 14.727], [9.496, 8.738, 6.407], [3.752, 9.564, 5.751], [1.523, 3.654, 6.708], [4.027, 1.776, 11.822], [0.717, 1.343, 9.261], [4.526, 4.303, 10.305], [0.493, 5.216, 5.012], [0.909, 4.983, 14.872], [6.892, 3.44, 6.872], [0.45, 3.924, 12.207], [9.544, 8.254, 7.968], [1.056, 6.641, 5.637], [10.431, 6.833, 11.994], [0.698, 10.204, 9.18], [0.259, 1.659, 10.789], [3.296, 7.754, 7.616], [2.926, 1.389, 6.49], [8.011, 1.134, 6.751], [2.903, 2.687, 14.568], [4.452, 4.576, 11.912], [10.473, 7.84, 5.454], [5.292, 7.533, 5.719], [9.605, 1.288, 6.723], [10.063, 10.273, 6.342], [5.237, 0.547, 9.406], [0.107, 3.94, 6.004], [7.954, 8.522, 5.864], [10.096, 2.412, 5.615], [6.216, 6.945, 11.852], [3.405, 2.82, 17.232], [0.378, 7.442, 18.377], [1.976, 4.01, 22.172], [8.696, 0.509, 23.553], [7.233, 2.239, 18.737], [4.695, 7.515, 21.978], [3.449, 0.511, 23.563], [6.11, 2.261, 22.453], [0.424, 0.598, 18.216], [1.611, 9.31, 18.53], [2.116, 1.961, 18.534], [9.947, 4.013, 21.967], [0.714, 2.19, 20.252], [9.946, 0.512, 21.971], [4.745, 2.264, 23.929], [5.594, 9.254, 20.258], [4.695, 0.515, 21.975], [0.863, 5.761, 22.453], [8.65, 2.268, 20.167], [7.787, 1.581, 15.509], [4.006, 5.002, 15.447], [9.944, 7.512, 21.968], [1.976, 7.513, 22.173], [6.404, 5.984, 16.255], [9.994, 2.264, 23.927], [7.554, 9.262, 23.977], [7.553, 5.757, 23.982], [6.992, 9.254, 18.194], [6.11, 9.261, 22.455], [9.327, 6.002, 16.324], [3.543, 2.532, 19.82], [2.303, 2.262, 23.988], [9.45, 7.414, 19.799], [9.673, 0.449, 19.888], [5.966, 5.795, 20.341], [2.304, 9.262, 23.988], [0.481, 9.291, 20.279], [3.448, 7.511, 23.565], [7.225, 0.511, 22.162], [4.695, 4.019, 21.978], [1.975, 0.511, 22.175], [2.859, 7.885, 19.183], [0.862, 2.261, 22.457], [5.946, 2.337, 20.344], [4.587, 6.664, 16.501], [5.388, 7.992, 18.018], [9.994, 9.258, 23.928], [8.699, 7.508, 23.554], [10.002, 3.872, 19.736], [7.552, 2.259, 23.976], [4.626, 0.653, 19.923], [4.704, 7.325, 19.838], [0.862, 9.26, 22.456], [2.014, 5.982, 18.967], [7.226, 4.011, 22.163], [3.319, 5.606, 20.434], [8.717, 5.446, 19.509], [2.744, 0.182, 19.602], [7.222, 7.509, 22.169], [3.448, 4.011, 23.564], [9.994, 5.759, 23.924], [8.698, 4.009, 23.552], [0.54, 5.722, 20.347], [5.893, 0.659, 18.34], [4.745, 5.762, 23.939], [8.417, 0.611, 18.097], [2.302, 5.762, 23.984], [4.754, 4.214, 19.749], [1.371, 8.8, 16.482], [7.998, 7.447, 18.303], [4.747, 9.264, 23.934], [6.108, 5.759, 22.46], [8.443, 9.292, 19.856], [2.164, 6.134, 16.88], [2.348, 4.13, 16.124], [2.971, 10.482, 17.248], [6.256, 3.874, 18.142], [1.242, 4.008, 18.373], [0.958, 2.184, 16.06], [0.554, 6.895, 15.947], [9.123, 8.866, 13.208], [1.212, 5.646, 12.995], [0.676, 1.545, 13.44], [3.854, 8.413, 15.623], [7.221, 9.273, 16.203], [7.809, 6.967, 12.027], [5.338, 2.982, 15.489], [9.511, 1.497, 16.566], [0.929, 9.485, 13.012], [8.004, 10.126, 14.655], [8.924, 3.325, 17.814], [4.189, 5.667, 18.262], [7.865, 5.519, 17.527], [9.856, 10.468, 15.347]]}, "structure_after_r2SCAN": {"cell_angstrom": [10.5, 10.5, 29.0], "elements": "Si Si O O Si O Si O Si Si O O O O O O Si O O Si O O Si O O O O O Si O O O O Si O O Si Si O O Si O Si Si O O Si Si O O O O O O Si O O O O O O O Si O O Si O Si Si O O Si O O O Hf Hf O Hf Hf O Hf Hf O O O O O O Hf O O O O O O O O O Hf Hf O O O Hf Hf O O O Hf O O O O Hf O Hf O O Hf Hf O Hf Hf Hf Hf O O O O O Hf O Hf O O O O O Hf O O O Hf O O Zr O O O O Zr O Zr O O O O Sr Zr Sr Zr O O Zr O", "tags": "1010111100011110001000011011000000011001111000111010100111000110000100011122122211121221221112212221211211121222212111221211212111222211212111221111111111111111111111", "positions_angstrom": [[3.262, 9.009, 15.943], [3.743, 7.962, 6.052], [9.534, 8.568, 10.584], [6.683, 7.696, 7.946], [9.23, 7.635, 11.925], [1.262, 7.763, 9.436], [5.792, 9.928, 12.181], [2.69, 5.598, 9.077], [7.82, 4.75, 7.104], [2.595, 2.684, 7.381], [5.491, 1.182, 6.218], [2.611, 2.338, 11.813], [5.576, 5.622, 12.46], [4.456, 0.35, 12.521], [5.994, 10.088, 10.539], [7.615, 5.301, 8.623], [2.109, 6.927, 8.361], [10.08, 1.79, 8.217], [5.971, 6.907, 10.254], [6.416, 6.373, 8.831], [4.412, 10.348, 8.18], [3.906, 3.559, 7.7], [4.159, 0.345, 6.644], [6.921, -0.078, 13.208], [5.579, 8.316, 12.415], [9.396, 4.462, 6.941], [4.973, 3.055, 12.421], [4.3, 1.492, 10.257], [6.806, 7.455, 6.335], [1.114, 6.364, 7.229], [6.284, 1.548, 8.714], [2.072, 2.208, 8.817], [2.573, 7.153, 5.199], [4.028, 4.717, 8.821], [5.128, 5.672, 8.168], [2.751, -0.48, 14.712], [10.454, 8.718, 9.259], [6.64, 1.864, 7.149], [7.368, 5.939, 6.079], [3.037, 5.097, 12.346], [1.059, 2.181, 12.146], [1.221, 6.978, 14.276], [2.238, 1.093, 14.669], [9.496, 8.738, 6.407], [3.752, 9.564, 5.751], [1.523, 3.654, 6.708], [4.112, 1.794, 11.829], [0.734, 1.311, 9.249], [4.545, 4.316, 10.292], [0.493, 5.216, 5.012], [1.393, 4.535, 14.933], [6.892, 3.44, 6.872], [0.351, 3.543, 12.529], [9.544, 8.254, 7.968], [1.056, 6.641, 5.637], [10.477, 6.62, 12.012], [0.68, 10.178, 9.114], [0.38, 1.534, 10.816], [3.296, 7.754, 7.616], [2.926, 1.389, 6.49], [8.011, 1.134, 6.751], [3.4, 2.163, 14.489], [4.489, 4.547, 11.906], [10.473, 7.84, 5.454], [5.292, 7.533, 5.719], [9.605, 1.288, 6.723], [10.063, 10.273, 6.342], [5.26, 0.531, 9.418], [0.107, 3.94, 6.004], [7.954, 8.522, 5.864], [10.096, 2.412, 5.615], [6.234, 6.949, 11.829], [3.938, 2.33, 17.178], [0.946, 6.848, 18.383], [2.6, 3.419, 22.192], [9.32, -0.082, 23.574], [7.828, 1.634, 18.766], [5.318, 6.923, 21.998], [4.073, -0.08, 23.583], [6.734, 1.669, 22.473], [1.006, 0.051, 18.217], [2.219, 8.742, 18.549], [2.715, 1.41, 18.504], [10.57, 3.422, 21.988], [1.323, 1.608, 20.27], [10.569, -0.079, 21.992], [5.369, 1.673, 23.95], [6.206, 8.662, 20.262], [5.319, -0.076, 21.996], [1.486, 5.17, 22.474], [9.246, 1.667, 20.204], [8.226, 1.18, 15.728], [4.535, 4.511, 15.377], [10.568, 6.921, 21.989], [2.599, 6.922, 22.194], [6.903, 5.335, 16.319], [10.617, 1.672, 23.948], [8.177, 8.671, 23.998], [8.176, 5.166, 24.003], [7.558, 8.678, 18.256], [6.734, 8.67, 22.476], [9.825, 5.348, 16.451], [4.164, 1.948, 19.768], [2.926, 1.67, 24.009], [10.042, 6.837, 19.838], [10.28, -0.132, 19.917], [6.578, 5.217, 20.343], [2.927, 8.67, 24.008], [1.092, 8.702, 20.283], [4.071, 6.92, 23.585], [7.848, -0.08, 22.182], [5.319, 3.427, 21.998], [2.599, -0.08, 22.195], [3.448, 7.296, 19.181], [1.486, 1.67, 22.477], [6.55, 1.745, 20.372], [5.106, 6.117, 16.524], [5.962, 7.404, 18.027], [10.618, 8.666, 23.948], [9.322, 6.916, 23.575], [10.6, 3.288, 19.764], [8.175, 1.667, 23.997], [5.217, 0.075, 19.954], [5.289, 6.737, 19.859], [1.485, 8.669, 22.477], [2.617, 5.378, 18.986], [7.849, 3.42, 22.183], [3.929, 5.024, 20.457], [9.31, 4.871, 19.58], [3.35, -0.394, 19.589], [7.845, 6.918, 22.19], [4.071, 3.42, 23.584], [10.618, 5.167, 23.945], [9.322, 3.417, 23.573], [1.15, 5.149, 20.372], [6.476, 0.074, 18.383], [5.368, 5.171, 23.96], [9.009, -0.001, 18.146], [2.926, 5.17, 24.004], [5.362, 3.633, 19.781], [1.903, 8.26, 16.515], [8.566, 6.879, 18.354], [5.37, 8.672, 23.954], [6.732, 5.168, 22.481], [9.047, 8.713, 19.915], [2.758, 5.581, 16.906], [2.897, 3.614, 16.017], [3.512, 9.974, 17.213], [6.83, 3.274, 18.189], [1.8, 3.433, 18.403], [1.468, 1.648, 16.013], [1.012, 6.312, 16.125], [9.182, 8.675, 13.166], [1.206, 5.315, 13.048], [1.145, 1.078, 13.396], [4.344, 7.873, 15.61], [7.671, 8.814, 16.242], [7.831, 6.847, 11.963], [6.003, 2.619, 15.625], [10.066, 0.952, 16.624], [1.033, 9.04, 13.216], [8.25, 9.827, 14.707], [9.507, 2.74, 17.889], [4.775, 5.078, 18.28], [8.361, 4.934, 17.646], [10.209, 10.032, 15.262]]}, "run_times": ["melt and quench of 2 cells with the learned potential PET-MAD, 64 runs (166 atoms): 2,000 to 5,212 s each on 4 vCPUs (AMD EPYC, Intel Xeon).", "r²SCAN relaxation, 128 runs (166 atoms): 101 to 847 s each on 16 vCPUs (AMD EPYC, Intel Xeon).", "HSE06 single point, 4 runs (166 atoms): 490 to 643 s each on 16 vCPUs (AMD EPYC)."]}